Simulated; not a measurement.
{"formula": "Rh2MnAl", "space_group": "P4/mmm", "property": "magnetic ground state among collinear orders", "method": {"name": "r²SCAN", "program": "dft", "known_error": "On metals of V to Ni other than oxides and halides in our tests, it told rightly whether a magnet has a net moment or is an antiferromagnet in 82 of 96, made strong magnets' net moments 14% too large on average, and gave moments to 13 of 22 that have no magnetic order. Its competing phases and elements may have used any of our builds. Put on one zero, their energies agreed within 0.13 meV per atom in nine of ten, but about one magnetic run in fifty ended in another state."}, "notes": ["The moments are spins alone, and a site's is that within a sphere whose radius is about 0.4 of its atom's shortest bond.", "The polarisation is averaged over about 0.1 eV.", "Moments that are too large can reverse the polarisation's sign, as they do in iron.", "In our tests r²SCAN made most magnetic metals' net moments too large, a few by over half. A weak moment can be several times too large, and even a large one may not be real."], "caution": "Some of these results are doubtful; see the notes after them.", "structure": {"cell": {"a": 4.243, "c": 3.011}, "sites": [["Rh", "2e", 0, 0.5, 0.5], ["Mn", "1a", 0, 0, 0], ["Al", "1c", 0.5, 0.5, 0]], "relaxed_in": "r²SCAN", "starting_structure": "a calculated one from the Open Quantum Materials Database"}, "values": {"magnetic_order": "ferromagnetic", "kind_of_order_is_decided_in_this_method": true, "net_moment_μB_per_formula_unit": 4.37, "magnetisation_T": 0.94, "site_moments_μB": {"Rh": 0.33, "Mn": 3.79, "Al": -0.06}, "spin_polarisation_at_fermi_level_percent": 39, "list_of_orders": [{"order": "parallel spins", "energy_meV_per_magnetic_atom": 0}, {"order": "spins opposed in none of the Mn–Mn pairs at 3.01 Å and 1/4 at 4.24 Å", "energy_meV_per_magnetic_atom": 8.5}, {"order": "spins opposed in half of the Mn–Mn pairs at 3.01 Å and none at 4.24 Å", "energy_meV_per_magnetic_atom": 27}, {"order": "spins opposed in none of the Mn–Mn pairs at 3.01 Å and half at 4.24 Å", "energy_meV_per_magnetic_atom": 33}, {"order": "spins opposed in all of the Mn–Mn pairs at 3.01 Å and half at 4.24 Å", "energy_meV_per_magnetic_atom": 53}]}, "ground_state": {"method": "r²SCAN", "program": "dft", "energy_above_hull_meV_per_atom": 13}, "notes_on_the_results": {"notes": ["By their coarse meshes of k-points, the list's energies can be several meV off.", "The crystal lies 13 meV per atom above another structure of this formula, one from the Materials Project in space group Fm-3m.", "This is the lowest state found from 11 collinear starts. The list's distances and energies, per Mn, are from rougher runs with fewer k-points, on the structure relaxed from parallel spins. With the two compared states relaxed and with the full k-points, the best other state lies 5.2 meV per Mn higher. The best other state turns over less often than the simplest orders do, as with two layers up and two down, or unevenly, as with one spin in four. Against parallel spins, the lowest of the simplest lies at +30 meV per Mn with the full k-points. The list leaves out further states, from +39 up."]}}